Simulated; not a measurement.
{"formula": "V2Pd13", "space_group": "P-1", "property": "altermagnetism and spin splitting", "method": {"name": "r²SCAN", "program": "dft", "known_error": "Its classing of a given order agreed with a second analysis for all 137 antiferromagnets in our tests, so it is as sure as the calculated order and structure."}, "notes": ["The remaining notes are on the crystal's structure and ground state.", "r²SCAN can give a metal moments that are too large, or that the real one lacks, and can choose the wrong order."], "caution": "The crystal's structure or ground state is in some doubt; see the notes after the results.", "values": {"is_altermagnet": false, "largest_spin_moment_within_a_sphere_μB": 1.32}, "structure": {"cell": {"a": 4.762, "b": 6.194, "c": 8.181, "alpha": 72.49, "beta": 73.4, "gamma": 82.56}, "sites": [["V", "2i", 0.1394, 0.7935, 0.4645], ["Pd", "1a", 0, 0, 0], ["Pd", "2i", 0.062, 0.405, 0.7261], ["Pd", "2i", 0.1966, 0.1925, 0.2138], ["Pd", "2i", 0.2659, 0.6005, 0.9336], ["Pd", "2i", 0.3218, 0.003, 0.6598], ["Pd", "2i", 0.4022, 0.3978, 0.4026], ["Pd", "2i", 0.4638, 0.8007, 0.1408]], "relaxed_in": "r²SCAN", "starting_structure": "a calculated one from the Alexandria database"}, "ground_state": {"method": "r²SCAN", "program": "dft", "energy_above_hull_meV_per_atom": 20, "magnetic_order": "antiferromagnetic", "kind_of_order_is_decided_in_this_method": false}, "notes_on_the_results": {"notes": ["In the calculated order, spins are parallel out to 2.87 Å, and opposed in all of the V–V pairs at 3.86 Å and in all at 4.69 Å. The real crystal's pattern can be another.", "It isn't an altermagnet, since a translation takes one spin's atoms to the other's, which makes the two spins' bands the same at every k-point. None of the orders that were searched is one.", "The remaining notes are on the crystal's structure and ground state.", "The magnetic order is undecided, since the lowest states are too close to rank with confidence."]}}